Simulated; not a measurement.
{"material": "amorphous Al₅₉Ba₁₉Sr₁₅Ca₇ oxynitride with 29% N", "family": "silicate glasses and oxynitrides", "design": {"base": "Al", "second": "Ba", "second_percent": 19, "third": "Sr", "third_percent": 15, "fourth": "Ca", "fourth_percent": 7, "nitrogen": 29}, "nominal_atomic_percent": {"Al": 27.69, "Ba": 8.92, "Ca": 3.28, "N": 15.39, "O": 37.68, "Sr": 7.04}, "method": "One cell of this glass, which learned potentials quenched from the melt and DFT then relaxed. One cell's values scatter about the glass's. Springs kept the hot anions from pairing. So fast a quench leaves more disorder than a real glass has, and the composition may really crystallise or unmix. VASP then calculated the cells in r²SCAN+rVV10 at one k-point, without spin. A cell counts as relaxed if no force is over 0.15 eV/Å. A learned potential proposes how the ions follow a strain or a field, and directions in which it slides are pinned. That can leave one cell's modulus a fifth too high. The moduli are Voigt's averages, an upper bound. Neighbours are counted within 1.32 times the cation's usual distance to its three nearest anions, and their means are over the cations. The mean bond length averages each kind of bond's median. The formation energy is from the elements' crystals and molecules, whose runs had their own cutoff and k-meshes, with no correction. The electrons' responses are plain r²SCAN's. The spectrum is of independent electrons on a finer mesh, with the empty bands raised by HSE06's shift. Tauc's line is fitted where α is 30,000 to 200,000 per cm, and no gap is given where it ends well below the cells' lowest transitions. The index is at 633 nm, from ε∞ in a finite field, with that spectrum's dispersion.", "check_against_measurements": {"summary": "Against measurements on dense films and bulk glasses of oxides and oxynitrides, this method's mean error, and its root-mean-square error in a change, were: density 1% low and 5% (45 cases); Young's modulus 18% low and 21% (29 cases); index 1% high and 3% (34 cases); dielectric constant κ 3% low and 37% (76 cases); Tauc gap 13% low and 23% (31 cases, and 1 with no value). Over amorphous materials of all sorts, they were 1% high and 2% for 50 bond lengths, and 1% high and 13% for 53 coordination numbers. No formation energy or thermal conductivity was compared.", "properties": {"density": {"bar": "met", "least_change_taken_as_resolved": "12%"}, "Young's modulus": {"bar": "missed, with an error in a change of 21% (23% among films), against a bar of 11% and 64% for predicting no change", "least_change_taken_as_resolved": "26%"}, "refractive index": {"bar": "missed, with an error in a change of 4.1% among films, against a bar of 3.5% and 19% for predicting no change", "least_change_taken_as_resolved": "7%"}, "dielectric constant κ": {"bar": "missed, with an error in a change of 37% (45% among films), against a bar of 15% and 90% for predicting no change", "least_change_taken_as_resolved": "45%"}, "Tauc gap": {"bar": "missed, with an error in a change of 23%, against a bar of 9% and 39% for predicting no change", "least_change_taken_as_resolved": "26%"}, "mean bond length": {"bar": "missed, with an error in a change of 2.7% among films, against a bar of 2% and 22% for predicting no change", "least_change_taken_as_resolved": "4%"}, "mean coordination number": {"bar": "missed, with an error in a change of 13% (15% among films), against a bar of 10% and 69% for predicting no change", "least_change_taken_as_resolved": "17%"}}}, "atoms_in_the_cell": {"Al": 27, "Ba": 9, "Ca": 3, "N": 15, "O": 37, "Sr": 7}, "density_g_per_cm3": 4.084, "youngs_modulus_gpa": 95.844, "mean_coordination": 5.196, "mean_bond_length_angstrom": 2.311, "formation_energy_ev_per_atom": -2.643, "static_dielectric_constant": 12.378, "refractive_index": 1.877, "tauc_gap_ev": 4.08, "bulk_modulus_gpa": 78.935, "shear_modulus_gpa": 36.93, "electronic_dielectric_constant": 3.415, "hse06_gap_between_levels_at_gamma_ev": 3.423, "failures": [], "structure_from_the_learned_potential": {"cubic_cell_side_angstrom": 11.272, "positions_angstrom": {"Al": [[4.486, 5.1, 1.637], [1.383, 0.203, 4.351], [8.112, 8.449, 2.874], [9.41, 5.238, 1.355], [8.506, 4.806, 9.376], [5.072, 0.82, 7.438], [7.173, 6.46, 0.716], [3.832, 10.484, 1.496], [0.546, 10.085, 1.597], [6.617, 5.66, 7.822], [4.618, 6.871, 10.202], [8.367, 2.536, 3.49], [2.211, 8.846, 9.089], [6.28, 7.472, 5.803], [10.809, 2.748, 8.259], [5.888, 9.044, 1.086], [0.535, 7.401, 7.878], [1.142, 4.829, 6.538], [3.405, 9.243, 6.133], [3.636, 6.726, 7.133], [9.781, 0.012, 3.406], [2.804, 2.196, 2.239], [8.729, 7.845, 7.972], [10.504, 1.651, 5.972], [4.923, 7.856, 3.701], [8.813, 10.654, 0.715], [7.428, 3.79, 0.782]], "Ba": [[2.518, 7.564, 1.307], [4.761, 3.598, 9.562], [1.176, 4.692, 10.392], [10.504, 10.572, 8.851], [0.191, 3.745, 3.427], [7.507, 10.474, 5.587], [4.2, 4.278, 4.885], [6.239, 9.669, 9.242], [0.258, 8.406, 4.548]], "Ca": [[7.848, 1.86, 9.278], [7.241, 5.548, 3.622], [6.441, 0.894, 1.402]], "N": [[6.78, 7.894, 4.089], [4.981, 6.299, 8.456], [8.374, 6.116, 8.186], [8.228, 5.216, 11.103], [2.276, 8.075, 7.339], [9.354, 1.376, 4.595], [0.264, 11.144, 3.009], [0.185, 3.216, 6.56], [4.542, 10.555, 6.655], [5.902, 7.522, 0.05], [7.628, 9.49, 1.415], [4.408, 7.656, 5.591], [8.532, 6.763, 2.038], [4.585, 9.201, 2.514], [8.864, 3.52, 1.934]], "O": [[1.836, 10.529, 8.96], [4.161, 1.324, 8.864], [8.525, 4.008, 4.614], [0.651, 7.995, 9.553], [2.868, 5.107, 6.807], [7.318, 8.338, 6.958], [8.881, 0.644, 1.99], [3.414, 8.151, 10.13], [4.385, 6.312, 2.926], [2.437, 10.094, 4.821], [6.251, 4.938, 1.556], [0.328, 8.386, 1.962], [7.03, 3.965, 8.475], [3.986, 0.928, 1.891], [3.65, 3.738, 2.337], [9.749, 3.554, 9.42], [6.577, 2.579, 11.183], [2.195, 10.224, 0.937], [6.669, 1.917, 3.605], [9.66, 1.529, 7.581], [9.196, 9.589, 3.817], [6.813, 0.73, 7.695], [10.317, 8.008, 7.074], [1.515, 2.405, 1.081], [5.113, 10.471, 0.24], [8.446, 0.325, 10.583], [11.106, 5.367, 1.036], [10.565, 10.367, 0.352], [4.822, 2.164, 6.253], [0.463, 0.387, 5.865], [6.495, 5.663, 6.017], [0.816, 2.145, 9.307], [3.835, 5.502, 0.002], [2.335, 1.726, 3.945], [0.594, 5.654, 5.055], [0.401, 5.658, 7.925], [8.77, 8.838, 9.374]], "Sr": [[9.632, 5.446, 6.173], [4.542, 0.522, 4.372], [7.243, 2.689, 6.199], [10.434, 1.894, 0.49], [2.201, 1.136, 7.335], [2.552, 0.781, 10.584], [10.109, 7.852, 0.022]]}}, "structure_relaxed_by_dft": {"cubic_cell_side_angstrom": 11.249, "positions_angstrom": {"Al": [[4.477, 5.082, 1.615], [1.362, 0.211, 4.334], [8.108, 8.411, 2.888], [9.406, 5.215, 1.371], [8.515, 4.795, 9.371], [5.068, 0.809, 7.407], [7.171, 6.442, 0.749], [3.813, 10.451, 1.485], [0.53, 10.084, 1.573], [6.639, 5.671, 7.819], [4.622, 6.856, 10.183], [8.337, 2.532, 3.468], [2.228, 8.832, 9.075], [6.261, 7.446, 5.786], [10.791, 2.747, 8.248], [5.872, 9.01, 1.1], [0.556, 7.378, 7.879], [1.15, 4.812, 6.566], [3.407, 9.213, 6.111], [3.645, 6.704, 7.131], [9.743, 0.012, 3.41], [2.778, 2.194, 2.231], [8.736, 7.842, 7.94], [10.455, 1.647, 5.963], [4.897, 7.822, 3.691], [8.764, 10.62, 0.714], [7.412, 3.791, 0.769]], "Ba": [[2.46, 7.519, 1.274], [4.725, 3.602, 9.452], [1.21, 4.606, 10.43], [10.531, 10.561, 8.836], [0.19, 3.759, 3.438], [7.475, 10.464, 5.599], [4.129, 4.254, 4.852], [6.263, 9.666, 9.247], [0.268, 8.371, 4.539]], "Ca": [[7.832, 1.859, 9.249], [7.214, 5.519, 3.618], [6.417, 0.912, 1.337]], "N": [[6.754, 7.859, 4.073], [5.005, 6.313, 8.437], [8.4, 6.11, 8.184], [8.235, 5.221, 11.097], [2.286, 8.054, 7.332], [9.3, 1.375, 4.59], [0.25, 11.178, 2.966], [0.166, 3.216, 6.538], [4.564, 10.519, 6.616], [5.903, 7.494, 0.06], [7.617, 9.427, 1.42], [4.387, 7.619, 5.574], [8.539, 6.731, 2.073], [4.556, 9.167, 2.507], [8.846, 3.485, 1.913]], "O": [[1.854, 10.516, 8.923], [4.164, 1.293, 8.842], [8.542, 4.013, 4.583], [0.66, 8.0, 9.547], [2.879, 5.065, 6.865], [7.312, 8.307, 6.938], [8.827, 0.621, 1.997], [3.427, 8.141, 10.119], [4.345, 6.283, 2.91], [2.421, 10.092, 4.826], [6.237, 4.927, 1.553], [0.299, 8.389, 1.944], [7.04, 3.972, 8.463], [3.948, 0.926, 1.87], [3.614, 3.736, 2.325], [9.743, 3.529, 9.437], [6.534, 2.615, 11.126], [2.179, 10.195, 0.914], [6.625, 1.965, 3.578], [9.639, 1.526, 7.581], [9.184, 9.565, 3.829], [6.807, 0.763, 7.65], [10.326, 7.991, 7.055], [1.505, 2.424, 1.055], [5.112, 10.447, 0.25], [8.302, 0.299, 10.579], [11.117, 5.33, 1.089], [10.519, 10.381, 0.332], [4.798, 2.17, 6.247], [0.432, 0.382, 5.846], [6.508, 5.638, 6.017], [0.826, 2.119, 9.281], [3.836, 5.472, 11.223], [2.323, 1.743, 3.944], [0.65, 5.654, 5.07], [0.407, 5.637, 7.948], [8.774, 8.85, 9.335]], "Sr": [[9.616, 5.466, 6.137], [4.533, 0.546, 4.348], [7.207, 2.745, 6.177], [10.414, 1.874, 0.506], [2.202, 1.118, 7.304], [2.564, 0.78, 10.552], [10.057, 7.839, 0.011]]}}, "run_times": ["melt and quench on the learned potential PET-MAD-S 1.6 (with VASP's single points, to correct its pressure), 6 runs (96 to 102 atoms): 7,490 to 10,881 s each on 4 vCPUs (AMD EPYC).", "r²SCAN+rVV10 relaxation in VASP, 6 runs (96 to 102 atoms): 271 to 1,479 s each on 16 vCPUs (AMD EPYC, Intel Xeon).", "r²SCAN response to a field in VASP, 4 runs (98 to 102 atoms): 1,295 to 2,356 s each on 16 vCPUs (AMD EPYC, Intel Xeon).", "r²SCAN+rVV10 force constants in VASP, 4 runs (98 to 102 atoms): 631 to 1,207 s each on 16 vCPUs (AMD EPYC, Intel Xeon).", "r²SCAN+rVV10 elastic constants in VASP, 6 runs (96 to 102 atoms): 733 to 1,125 s each on 16 vCPUs (AMD EPYC, Intel Xeon).", "HSE06 levels in VASP, 4 runs (98 to 102 atoms): 225 to 269 s each on 16 vCPUs (AMD EPYC, Intel Xeon).", "r²SCAN optical spectrum in VASP, 4 runs (98 to 102 atoms): 482 to 1,055 s each on 16 vCPUs (AMD EPYC, Intel Xeon)."]}